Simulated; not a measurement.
{"formula": "LiSr2Pd4As3", "space_group": "P-4m2", "property": "electric field gradients and quadrupole couplings", "method": {"name": "r²SCAN", "program": "dft", "known_error": "In our tests on 74 crystals, 83 quadrupole couplings of various elements lay typically 10% from the measured ones, and within 25% four times in five, though small ones can be far off."}, "notes": ["The gradients are for atoms at rest. Vzz is the tensor's principal value of largest size. A coupling is the size of eQVzz/h, for the isotope's tabulated quadrupole moment Q (Stone, IAEA, INDC(NDS)-0833, 2021). A site's number counts its element's sites in the structure's order."], "caution": "Some of these results are doubtful; see the notes after them.", "values": {"sites": {"Li": {"Vzz_1e21_V_per_m2": 0.12, "asymmetry": 0.0, "isotope": "7Li", "quadrupole_coupling_size_MHz": 0.12, "highest_NQR_line_MHz": 0.06}, "Sr": {"Vzz_1e21_V_per_m2": -1.44, "asymmetry": 0.04, "isotope": "87Sr", "quadrupole_coupling_size_MHz": 10.6, "highest_NQR_line_MHz": 1.76}, "Pd1": {"Vzz_1e21_V_per_m2": null}, "Pd2": {"Vzz_1e21_V_per_m2": null}, "Pd3": {"Vzz_1e21_V_per_m2": null}, "As1": {"Vzz_1e21_V_per_m2": 2.05, "asymmetry": 0.0, "Vzz_axis": "along c", "isotope": "75As", "quadrupole_coupling_size_MHz": 15.4, "highest_NQR_line_MHz": 7.71}, "As2": {"Vzz_1e21_V_per_m2": -1.35, "asymmetry": 0.98, "isotope": "75As", "quadrupole_coupling_size_MHz": 10.1, "highest_NQR_line_MHz": 5.82}}}, "structure": {"cell": {"a": 4.351, "c": 10.258}, "sites": [["Li", "1a", 0, 0, 0], ["Sr", "2g", 0, 0.5, 0.251], ["Pd", "1c", 0.5, 0.5, 0.5], ["Pd", "1d", 0, 0, 0.5], ["Pd", "2g", 0, 0.5, 0.8749], ["As", "1b", 0.5, 0.5, 0], ["As", "2g", 0, 0.5, 0.6336]], "relaxed_in": "r²SCAN", "starting_structure": "a calculated one from the Alexandria database"}, "ground_state": {"method": "r²SCAN", "program": "dft", "energy_above_hull_meV_per_atom": 16, "magnetic_order": "none"}, "notes_on_the_results": {"notes": ["In 10²¹ V/m², Vzz comes out as +3.06 (asymmetry 0.00) at Pd1, +3.04 (asymmetry 0.00) at Pd2 and +16.2 (asymmetry 0.30) at Pd3. That isn't given as a value, since it's what is left of large parts that cancel, on which our codes have disagreed.", "By Löwdin's projections, As1's p orbital along the axis of Vzz holds 1.25 electrons, and the two across it 1.33 each on average; As2's p orbital along the axis of Vzz holds 1.26 electrons, and the two across it 1.22 each on average. These counts move charge from anions to cations, so they compare only between sites with like neighbours, and to about 0.03 electron. In our tests an imbalance of under 0.2 electron followed the gradient poorly.", "At Li and Sr, a coarser mesh of k-points may change the gradient by up to a quarter, or by 0.04 × 10²¹ V/m² where it is small.", "Where the asymmetry is near 1, Vzz's sign and axis say little."]}, "run_times": {"this_property": ["r²SCAN single point with electric field gradients (10 atoms, 2,000 k-points): 28 s on 16 vCPUs (Intel Xeon).", "r²SCAN single point with electric field gradients (10 atoms, 968 k-points): 61 s on 4 vCPUs (Intel Xeon).", "r²SCAN single point (10 atoms, 432 k-points): 48 s on 4 vCPUs (Intel Xeon).", "Together these used 15 vCPU-minutes."]}}